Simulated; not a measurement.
{"formula": "Y2RuAl3", "space_group": "R-3m", "property": "electric field gradients and quadrupole couplings", "method": {"name": "r²SCAN", "program": "dft", "known_error": "In our tests on 74 crystals, 83 quadrupole couplings of various elements lay typically 10% from the measured ones, and within 25% four times in five, though small ones can be far off."}, "notes": ["The gradients are for atoms at rest. Vzz is the tensor's principal value of largest size. A coupling is the size of eQVzz/h, for the isotope's tabulated quadrupole moment Q (Stone, IAEA, INDC(NDS)-0833, 2021)."], "caution": "Some of these results are doubtful; see the notes after them.", "structure": {"cell": {"a": 5.471, "c": 13.276}, "sites": [["Y", "6c", 0, 0, 0.3733], ["Ru", "3a", 0, 0, 0], ["Al", "9d", 0.5, 0, 0.5]], "relaxed_in": "r²SCAN", "starting_structure": "a calculated one from the Alexandria database"}, "values": {"sites": {"Y": {"Vzz_1e21_V_per_m2": 3.92, "asymmetry": 0.0}, "Ru": {"Vzz_1e21_V_per_m2": 3.12, "asymmetry": 0.0, "isotope": "101Ru", "quadrupole_coupling_size_MHz": 34.7, "highest_NQR_line_MHz": 10.4}, "Al": {"Vzz_1e21_V_per_m2": -1.91, "asymmetry": 0.29, "Vzz_axis": "at 24° to its shortest bond (to Ru)", "isotope": "27Al", "quadrupole_coupling_size_MHz": 6.77, "highest_NQR_line_MHz": 2.0}}}, "ground_state": {"method": "r²SCAN", "program": "dft", "energy_above_hull_meV_per_atom": 59, "magnetic_order": "none"}, "notes_on_the_results": {"notes": ["By Löwdin's projections, Al's p orbital along the axis of Vzz holds 0.89 electrons, and the two across it 0.75 each on average. These counts move charge from anions to cations, so they compare only between sites with like neighbours, and to about 0.03 electron. In our tests an imbalance of under 0.2 electron followed the gradient poorly.", "At Y and Ru, a coarser mesh of k-points may change the gradient by up to a quarter, or by 0.04 × 10²¹ V/m² where it is small.", "The remaining notes are on the crystal's structure and ground state.", "The crystal lies 59 meV per atom above another structure of this formula, one built by analogy with a form of Sc₂RuAl₃, in space group P6_3/mmc."]}, "run_times": {"this_property": ["r²SCAN single point with electric field gradients (6 atoms, 15×15×15 k-mesh): 9 s on 16 vCPUs (AMD EPYC).", "r²SCAN single point with electric field gradients (6 atoms, 12×12×12 k-mesh): 8 s on 4 vCPUs (AMD EPYC).", "r²SCAN single point (6 atoms, 9×9×9 k-mesh): 6 s on 4 vCPUs (AMD EPYC).", "Together these used 3.3 vCPU-minutes."]}}